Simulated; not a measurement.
{"material": "Ni₃Si on AlSb(001)", "family": "metallic compounds on III–V and II–VI semiconductors", "design": {"semiconductor": "AlSb", "face": "(001)", "contact": "Ni3Si"}, "name": "Ni₃Si on AlSb(001)", "semiconductor": "AlSb", "semiconductor_face": "(001)", "contact": "Ni3Si", "contact_structure": "Cu₃Au type", "contact_space_group": "Pm-3m", "spin": "none, so any magnetic order is left out", "terminating_element": null, "segregated_element": null, "method": "Periodic cells of alternating semiconductor and contact, each with two interfaces and its own orientation of the contact, which takes the strain. The learned potential PET-MAD chose each cell's endings and arrangement. Our DFT code then relaxed all but the semiconductor's middle in r²SCAN (PAW, 480 eV). A barrier joins r²SCAN's Fermi level to the bulk's HSE06 band edges through the electrostatic potential in that middle, with spin–orbit coupling in the valence edge. It and the interface energy are means of the cell's two interfaces. The interface energy is against the bulk semiconductor and the strained contact, whose strain energy is the learned potential's, at the chemical potentials given, which are in the middle of any range that is left free, and against the pure element for any added atoms. That with no reservoir has each cell at the potentials that favour it least, of those that the two crystals allow. A relaxation has settled once its forces are under 0.12 eV/Å and the next step promises under 0.03 eV, or once they are under 0.35 eV/Å and two steps have gained under 0.03 eV.", "check_against_measurements": {"summary": "This method failed its comparison with measurements on such contacts. Against 47 published barriers of cleanly laid contacts on III–V crystals, nearly all pure metals and two on an antimony-covered face, it was 0.30 eV off (root mean square), and 0.19 eV too low on average. The difference between two contacts on one crystal was 0.22 eV off, which is worse than the 0.17 eV of predicting none, though the difference between two semiconductors under one metal did beat that. These compounds, the ordered alloys and interface energies are unchecked. So these values are this method's, and aren't known to be a real contact's.", "properties": {}}, "notes": ["every interface is clean and at 0 K; the search lets the outer 3 to 4 Å of each crystal mix, which for a reactive metal can take up most or all of the contact, as that may be only 11 Å thick", "the search is short and can miss the lowest arrangement, and the barriers have no image lowering or band bending", "the k-mesh is shifted to leave out the zone's centre, so states at a band's very edge aren't sampled; a negative barrier means that the Fermi level lies in the band, and its size is rough", "VASP supplied the band edges' small steps from the k-mesh to the true extrema, and the spin–orbit shift"], "caution": "Some of these results are doubtful; see the notes after them.", "electron_barrier_eV": 1.05, "hole_barrier_eV": 0.52, "hse06_band_gap_eV": 1.57, "interface_energy_J_per_m2": 1.07, "interface_energy_with_no_reservoir_J_per_m2": 1.4, "values_are": "means over the cells", "cells_without_a_result": 0, "barrier_standard_error_eV": 0.1, "barrier_standard_error_is": "from the 0.14 eV by which such a contact's cells usually scatter", "chemical_potentials_against_the_elements_eV": {"Al": -0.27, "Sb": -0.27, "Ni": -0.29, "Si": -0.87}, "cells": [{"contact_face": "(100)", "contact_strains_percent": [-0.3, -0.3], "area_angstrom2": 95.5, "formula": "Al42Ni106Sb38Si32", "electron_barrier_eV": 1.03, "hole_barrier_eV": 0.55, "interface_energy_J_per_m2": 1.17, "rough_electron_barriers_at_the_semiconductors_upper_and_lower_faces_from_the_field_in_its_middle_eV": [1.21, 0.84], "k_mesh": [4, 4, 1], "largest_force_eV_per_angstrom": 0.058, "relaxation_settled": true, "thickest_mixed_layer_angstrom": 0.2, "contact_atoms": 138, "contact_atoms_over_3.6_angstrom_from_the_semiconductors": 90, "structure_from_the_learned_potential": {"lattice_angstrom": [[4.37, 8.74, 0.0], [-8.74, 4.37, 0.0], [2.068, -6.393, 38.576]], "species": ["Si", "Si", "Si", "Si", "Si", "Si", "Si", "Si", "Ni", "Ni", "Ni", "Ni", "Ni", "Ni", "Ni", "Ni", "Ni", "Ni", "Ni", "Ni", "Ni", "Ni", "Al", "Ni", "Al", "Al", "Al", "Al", "Al", "Ni", "Ni", "Al", "Sb", "Sb", "Sb", "Sb", "Sb", "Al", "Al", "Al", "Al", "Al", "Sb", "Sb", "Sb", "Sb", "Sb", "Al", "Al", "Al", "Al", "Al", "Sb", "Sb", "Sb", "Sb", "Sb", "Al", "Al", "Al", "Al", "Al", "Sb", "Sb", "Sb", "Sb", "Sb", "Al", "Al", "Al", "Al", "Al", "Sb", "Sb", "Sb", "Sb", "Sb", "Al", "Al", "Al", "Al", "Al", "Sb", "Sb", "Sb", "Sb", "Sb", "Al", "Al", "Al", "Al", "Al", "Sb", "Sb", "Sb", "Sb", "Sb", "Al", "Sb", "Al", "Sb", "Al", "Sb", "Al", "Al", "Ni", "Ni", "Ni", "Ni", "Ni", "Ni", "Ni", "Ni", "Ni", "Ni", "Ni", "Ni", "Ni", "Ni", "Ni", "Ni", "Ni", "Si", "Si", "Si", "Si", "Si", "Si", "Si", "Ni", "Si", "Ni", "Ni", "Ni", "Ni", "Ni", "Ni", "Ni", "Ni", "Ni", "Ni", "Ni", "Ni", "Ni", "Ni", "Ni", "Ni", "Ni", "Ni", "Ni", "Ni", "Ni", "Ni", "Ni", "Si", "Si", "Si", "Si", "Si", "Si", "Si", "Si", "Ni", "Ni", "Ni", "Ni", "Ni", "Ni", "Ni", "Ni", "Ni", "Ni", "Ni", "Ni", "Ni", "Ni", "Ni", "Ni", "Ni", "Ni", "Ni", "Ni", "Ni", "Ni", "Ni", "Ni", "Si", "Si", "Si", "Si", "Si", "Si", "Si", "Si", "Ni", "Ni", "Ni", "Ni", "Ni", "Ni", "Ni", "Ni", "Ni", "Ni", "Ni", "Ni", "Ni", "Ni", "Ni", "Ni", "Ni", "Ni", "Ni", "Ni", "Ni", "Ni", "Ni", "Ni"], "cartesian_positions_angstrom": [[-2.495, 1.345, -14.321], [-0.422, 5.749, -14.372], [-1.515, 9.057, -14.341], [-4.725, 8.048, -14.281], [0.867, 2.447, -14.228], [-3.573, 4.672, -14.202], [2.822, 6.837, -14.203], [-6.821, 3.55, -14.185], [-2.527, 6.88, -14.103], [-0.342, 0.264, -14.046], [-5.72, 5.874, -14.04], [-3.628, 10.2, -14.021], [-1.306, 3.512, -14.013], [-4.71, 2.45, -13.993], [1.72, 4.75, -14.019], [0.656, 7.876, -13.967], [-7.199, 4.804, -12.358], [-2.545, 8.606, -12.345], [-5.07, 9.134, -12.338], [-2.274, 5.181, -12.333], [-4.772, 4.313, -12.306], [2.15, 9.131, -12.299], [-0.195, 9.577, -12.203], [-6.819, 7.237, -12.177], [-4.508, 11.728, -12.18], [-4.228, 6.711, -12.16], [0.11, 4.463, -12.169], [-2.819, 2.82, -12.127], [-0.797, 7.001, -12.111], [-2.139, 11.12, -12.07], [1.792, 6.519, -12.023], [-0.329, 1.757, -12.015], [2.209, 4.585, -10.223], [-6.523, 4.063, -10.108], [-2.214, 9.377, -10.032], [2.143, 8.239, -10.015], [-2.198, 4.399, -9.97], [-4.364, 13.007, -8.528], [0.05, 4.372, -8.53], [-0.038, 8.752, -8.516], [-4.4, 8.83, -8.517], [-4.375, 4.37, -8.483], [-4.349, 2.185, -6.946], [-4.383, 6.598, -7.007], [-4.375, 10.922, -6.892], [0.017, 2.147, -7.022], [-0.016, 6.555, -6.965], [2.185, 6.555, -5.408], [-2.185, 2.185, -5.408], [-2.185, 6.555, -5.408], [-2.185, 10.925, -5.408], [-6.555, 6.555, -5.408], [2.185, 8.74, -3.863], [-2.185, 4.37, -3.863], [-2.185, 8.74, -3.863], [-6.555, 4.37, -3.863], [2.185, 4.37, -3.863], [-4.37, 8.74, -2.318], [0.0, 0.0, -2.318], [0.0, 4.37, -2.318], [0.0, 8.74, -2.318], [-4.37, 4.37, -2.318], [-4.37, 10.925, -0.772], [0.0, 2.185, -0.772], [0.0, 6.555, -0.772], [-4.37, 2.185, -0.772], [-4.37, 6.555, -0.772], [-2.185, 6.555, 0.772], [-2.185, 10.925, 0.772], [-6.555, 6.555, 0.772], [2.185, 6.555, 0.772], [-2.185, 2.185, 0.772], [-2.185, 8.74, 2.318], [-6.555, 4.37, 2.318], [2.185, 4.37, 2.318], [2.185, 8.74, 2.318], [-2.185, 4.37, 2.318], [0.0, 4.37, 3.863], [0.0, 8.74, 3.863], [-4.37, 4.37, 3.863], [-4.37, 8.74, 3.863], [-4.37, 13.11, 3.863], [0.0, 6.555, 5.408], [-4.37, 2.185, 5.408], [-4.37, 6.555, 5.408], [-4.37, 10.925, 5.408], [0.0, 2.185, 5.408], [-6.556, 6.481, 6.886], [2.197, 6.52, 6.99], [-2.188, 2.106, 6.976], [-2.198, 6.652, 6.898], [-2.173, 10.843, 7.049], [-2.256, 4.443, 8.325], [2.156, 4.22, 8.437], [2.224, 8.69, 8.578], [-6.72, 4.428, 8.543], [-2.088, 8.643, 8.648], [0.248, 8.38, 10.375], [-0.493, 5.646, 10.364], [-4.898, 7.917, 10.451], [-3.823, 10.529, 10.465], [-0.226, 0.378, 10.464], [-4.821, 2.508, 10.466], [-3.673, 5.069, 10.5], [0.825, 2.959, 10.529], [-6.003, 5.774, 10.537], [-0.937, 2.132, 12.126], [2.251, 8.706, 12.207], [-3.22, 8.638, 12.236], [-3.133, 3.201, 12.261], [-5.426, 9.724, 12.264], [1.177, 6.519, 12.258], [-4.278, 6.479, 12.267], [-1.034, 7.551, 12.303], [-2.126, 10.853, 12.307], [-5.345, 4.283, 12.304], [-7.543, 5.39, 12.323], [-2.097, 5.383, 12.322], [0.114, 4.298, 12.329], [0.074, 9.716, 12.34], [-6.435, 7.548, 12.36], [-4.333, 11.994, 12.377], [-2.62, 1.566, 13.907], [2.785, 7.047, 13.932], [-1.579, 9.2, 13.946], [-7.007, 3.757, 13.96], [-3.73, 4.815, 13.982], [0.632, 2.645, 13.991], [-4.808, 8.134, 13.993], [-1.53, 3.697, 14.002], [-0.437, 5.955, 14.004], [-2.676, 7.033, 14.007], [-0.499, 0.544, 14.009], [1.731, 4.862, 14.013], [-3.755, 10.288, 14.012], [0.647, 8.109, 14.015], [-4.822, 2.651, 14.022], [-5.886, 5.904, 14.041], [-2.095, 5.38, 15.712], [-1.004, 2.116, 15.77], [-6.465, 7.574, 15.724], [-5.372, 4.284, 15.753], [0.083, 9.753, 15.718], [1.182, 6.484, 15.747], [-4.294, 11.952, 15.698], [-3.194, 8.667, 15.743], [-4.278, 6.473, 15.754], [-3.185, 3.194, 15.734], [0.09, 4.296, 15.734], [-7.561, 5.385, 15.73], [-2.106, 10.848, 15.721], [-1.011, 7.572, 15.722], [2.267, 8.673, 15.732], [-5.38, 9.765, 15.74], [-3.733, 4.838, 17.463], [-2.648, 1.56, 17.461], [0.637, 2.658, 17.467], [-7.018, 3.744, 17.456], [-1.549, 9.213, 17.459], [-0.457, 5.934, 17.463], [2.822, 7.03, 17.462], [-4.828, 8.12, 17.462], [-2.633, 7.021, 17.47], [-1.551, 3.763, 17.476], [1.723, 4.837, 17.475], [-5.929, 5.937, 17.476], [-4.833, 2.642, 17.471], [0.626, 8.119, 17.472], [-0.456, 0.457, 17.474], [-3.74, 10.314, 17.468], [-2.098, 5.392, 19.21], [-1.009, 2.113, 19.2], [-6.469, 7.577, 19.212], [-5.38, 4.294, 19.204], [0.084, 9.753, 19.211], [1.179, 6.477, 19.212], [-4.285, 11.936, 19.214], [-3.19, 8.661, 19.204], [-4.281, 6.482, 19.204], [-3.194, 3.203, 19.199], [0.088, 4.298, 19.22], [-7.563, 5.386, 19.209], [-2.102, 10.846, 19.212], [-1.005, 7.57, 19.211], [2.265, 8.662, 19.204], [-5.376, 9.752, 19.207], [-3.734, 4.846, 20.918], [-2.652, 1.565, 20.919], [0.631, 2.664, 20.918], [-7.02, 3.737, 20.921], [-1.545, 9.2, 20.931], [-0.456, 5.938, 20.945], [2.81, 7.018, 20.929], [-4.819, 8.112, 20.95], [-2.635, 7.023, 20.96], [-1.566, 3.76, 20.945], [1.742, 4.844, 20.97], [-5.917, 5.95, 20.942], [-4.822, 2.654, 20.942], [0.629, 8.108, 20.961], [-0.473, 0.469, 20.932], [-3.751, 10.277, 20.954], [-2.091, 5.389, 22.714], [-1.042, 2.122, 22.654], [-6.47, 7.557, 22.73], [-5.404, 4.297, 22.662], [0.096, 9.78, 22.696], [1.206, 6.487, 22.746], [-4.313, 11.922, 22.664], [-3.159, 8.648, 22.709], [-4.279, 6.442, 22.702], [-3.216, 3.245, 22.709], [0.082, 4.314, 22.688], [-7.578, 5.399, 22.644], [-2.094, 10.824, 22.668], [-0.978, 7.55, 22.729], [2.273, 8.67, 22.682], [-5.366, 9.742, 22.756]]}, "structure_relaxed_in_r2scan": {"lattice_angstrom": [[4.37, 8.74, 0.0], [-8.74, 4.37, 0.0], [2.08, -6.408, 38.572]], "species": ["Si", "Si", "Si", "Si", "Si", "Si", "Si", "Si", "Ni", "Ni", "Ni", "Ni", "Ni", "Ni", "Ni", "Ni", "Ni", "Ni", "Ni", "Ni", "Ni", "Ni", "Al", "Ni", "Al", "Al", "Al", "Al", "Al", "Ni", "Ni", "Al", "Sb", "Sb", "Sb", "Sb", "Sb", "Al", "Al", "Al", "Al", "Al", "Sb", "Sb", "Sb", "Sb", "Sb", "Al", "Al", "Al", "Al", "Al", "Sb", "Sb", "Sb", "Sb", "Sb", "Al", "Al", "Al", "Al", "Al", "Sb", "Sb", "Sb", "Sb", "Sb", "Al", "Al", "Al", "Al", "Al", "Sb", "Sb", "Sb", "Sb", "Sb", "Al", "Al", "Al", "Al", "Al", "Sb", "Sb", "Sb", "Sb", "Sb", "Al", "Al", "Al", "Al", "Al", "Sb", "Sb", "Sb", "Sb", "Sb", "Al", "Sb", "Al", "Sb", "Al", "Sb", "Al", "Al", "Ni", "Ni", "Ni", "Ni", "Ni", "Ni", "Ni", "Ni", "Ni", "Ni", "Ni", "Ni", "Ni", "Ni", "Ni", "Ni", "Ni", "Si", "Si", "Si", "Si", "Si", "Si", "Si", "Ni", "Si", "Ni", "Ni", "Ni", "Ni", "Ni", "Ni", "Ni", "Ni", "Ni", "Ni", "Ni", "Ni", "Ni", "Ni", "Ni", "Ni", "Ni", "Ni", "Ni", "Ni", "Ni", "Ni", "Ni", "Si", "Si", "Si", "Si", "Si", "Si", "Si", "Si", "Ni", "Ni", "Ni", "Ni", "Ni", "Ni", "Ni", "Ni", "Ni", "Ni", "Ni", "Ni", "Ni", "Ni", "Ni", "Ni", "Ni", "Ni", "Ni", "Ni", "Ni", "Ni", "Ni", "Ni", "Si", "Si", "Si", "Si", "Si", "Si", "Si", "Si", "Ni", "Ni", "Ni", "Ni", "Ni", "Ni", "Ni", "Ni", "Ni", "Ni", "Ni", "Ni", "Ni", "Ni", "Ni", "Ni", "Ni", "Ni", "Ni", "Ni", "Ni", "Ni", "Ni", "Ni"], "cartesian_positions_angstrom": [[-2.49, 1.344, -14.316], [-0.425, 5.76, -14.392], [-1.534, 9.067, -14.337], [-4.731, 8.042, -14.295], [0.845, 2.453, -14.238], [-3.586, 4.689, -14.202], [2.814, 6.838, -14.198], [-6.808, 3.573, -14.16], [-2.517, 6.884, -14.105], [-0.344, 0.261, -14.048], [-5.741, 5.904, -14.046], [-3.642, 10.216, -14.023], [-1.323, 3.532, -14.018], [-4.716, 2.43, -14.006], [1.699, 4.756, -14.028], [0.645, 7.868, -13.985], [-7.229, 4.801, -12.33], [-2.562, 8.593, -12.33], [-5.076, 9.143, -12.37], [-2.296, 5.199, -12.304], [-4.796, 4.313, -12.351], [2.146, 9.105, -12.301], [-0.198, 9.57, -12.214], [-6.84, 7.256, -12.189], [-4.507, 11.726, -12.172], [-4.253, 6.705, -12.147], [0.088, 4.463, -12.189], [-2.85, 2.834, -12.139], [-0.796, 7.003, -12.097], [-2.132, 11.111, -12.051], [1.769, 6.495, -11.993], [-0.363, 1.766, -12.017], [2.226, 4.567, -10.234], [-6.496, 4.012, -10.094], [-2.18, 9.41, -10.01], [2.138, 8.215, -10.013], [-2.178, 4.308, -9.953], [-4.349, 12.997, -8.538], [0.075, 4.365, -8.533], [-0.025, 8.769, -8.503], [-4.391, 8.844, -8.528], [-4.356, 4.371, -8.472], [-4.349, 2.19, -6.926], [-4.382, 6.608, -7.006], [-4.374, 10.924, -6.883], [0.017, 2.142, -7.022], [-0.013, 6.554, -6.97], [2.185, 6.555, -5.408], [-2.185, 2.185, -5.408], [-2.185, 6.555, -5.408], [-2.185, 10.925, -5.408], [-6.555, 6.555, -5.408], [2.185, 8.74, -3.863], [-2.185, 4.37, -3.863], [-2.185, 8.74, -3.863], [-6.555, 4.37, -3.863], [2.185, 4.37, -3.863], [-4.37, 8.74, -2.318], [0.0, 0.0, -2.318], [0.0, 4.37, -2.318], [0.0, 8.74, -2.318], [-4.37, 4.37, -2.318], [-4.37, 10.925, -0.772], [0.0, 2.185, -0.772], [0.0, 6.555, -0.772], [-4.37, 2.185, -0.772], [-4.37, 6.555, -0.772], [-2.185, 6.555, 0.772], [-2.185, 10.925, 0.772], [-6.555, 6.555, 0.772], [2.185, 6.555, 0.772], [-2.185, 2.185, 0.772], [-2.185, 8.74, 2.318], [-6.555, 4.37, 2.318], [2.185, 4.37, 2.318], [2.185, 8.74, 2.318], [-2.185, 4.37, 2.318], [0.0, 4.37, 3.863], [0.0, 8.74, 3.863], [-4.37, 4.37, 3.863], [-4.37, 8.74, 3.863], [-4.37, 13.11, 3.863], [0.0, 6.555, 5.408], [-4.37, 2.185, 5.408], [-4.37, 6.555, 5.408], [-4.37, 10.925, 5.408], [0.0, 2.185, 5.408], [-6.563, 6.521, 6.877], [2.2, 6.538, 6.983], [-2.182, 2.127, 6.97], [-2.194, 6.654, 6.887], [-2.164, 10.878, 7.061], [-2.268, 4.459, 8.318], [2.157, 4.265, 8.425], [2.253, 8.71, 8.575], [-6.752, 4.477, 8.53], [-2.025, 8.647, 8.645], [0.31, 8.383, 10.397], [-0.492, 5.628, 10.379], [-4.934, 7.916, 10.467], [-3.823, 10.5, 10.493], [-0.22, 0.368, 10.482], [-4.796, 2.492, 10.512], [-3.699, 5.041, 10.496], [0.84, 2.937, 10.519], [-6.007, 5.779, 10.564], [-0.938, 2.138, 12.112], [2.264, 8.706, 12.217], [-3.236, 8.614, 12.225], [-3.135, 3.199, 12.286], [-5.434, 9.719, 12.268], [1.186, 6.524, 12.202], [-4.283, 6.46, 12.275], [-1.03, 7.535, 12.274], [-2.118, 10.833, 12.322], [-5.343, 4.274, 12.321], [-7.545, 5.39, 12.34], [-2.099, 5.374, 12.309], [0.128, 4.288, 12.327], [0.092, 9.699, 12.367], [-6.444, 7.543, 12.371], [-4.326, 11.987, 12.392], [-2.609, 1.574, 13.933], [2.783, 7.031, 13.948], [-1.593, 9.179, 13.953], [-6.995, 3.756, 13.968], [-3.734, 4.811, 14.002], [0.633, 2.637, 14.016], [-4.81, 8.117, 14.003], [-1.523, 3.707, 14.011], [-0.444, 5.941, 14.007], [-2.667, 7.033, 14.011], [-0.504, 0.552, 14.008], [1.721, 4.875, 14.016], [-3.748, 10.265, 14.013], [0.646, 8.067, 14.006], [-4.83, 2.64, 14.033], [-5.882, 5.896, 14.057], [-2.096, 5.377, 15.714], [-1.008, 2.117, 15.787], [-6.465, 7.573, 15.722], [-5.37, 4.274, 15.774], [0.09, 9.738, 15.704], [1.184, 6.473, 15.765], [-4.293, 11.946, 15.683], [-3.192, 8.657, 15.764], [-4.276, 6.471, 15.766], [-3.183, 3.19, 15.74], [0.092, 4.293, 15.742], [-7.565, 5.378, 15.738], [-2.108, 10.839, 15.729], [-1.009, 7.563, 15.73], [2.269, 8.664, 15.727], [-5.378, 9.755, 15.744], [-3.73, 4.832, 17.462], [-2.649, 1.551, 17.456], [0.636, 2.654, 17.465], [-7.021, 3.738, 17.454], [-1.548, 9.205, 17.453], [-0.456, 5.93, 17.463], [2.82, 7.024, 17.455], [-4.828, 8.119, 17.464], [-2.628, 7.01, 17.484], [-1.551, 3.77, 17.488], [1.73, 4.826, 17.488], [-5.933, 5.938, 17.482], [-4.83, 2.624, 17.476], [0.63, 8.122, 17.48], [-0.455, 0.443, 17.482], [-3.742, 10.322, 17.478], [-2.094, 5.387, 19.229], [-1.006, 2.107, 19.201], [-6.464, 7.573, 19.226], [-5.375, 4.292, 19.204], [0.086, 9.749, 19.223], [1.18, 6.473, 19.218], [-4.285, 11.935, 19.228], [-3.189, 8.66, 19.207], [-4.278, 6.479, 19.209], [-3.19, 3.197, 19.203], [0.093, 4.294, 19.228], [-7.558, 5.384, 19.218], [-2.1, 10.842, 19.222], [-1.002, 7.567, 19.219], [2.268, 8.658, 19.218], [-5.377, 9.751, 19.217], [-3.726, 4.841, 20.909], [-2.651, 1.56, 20.907], [0.634, 2.664, 20.907], [-7.016, 3.733, 20.906], [-1.545, 9.196, 20.921], [-0.456, 5.932, 20.936], [2.806, 7.011, 20.926], [-4.819, 8.11, 20.944], [-2.636, 7.025, 20.968], [-1.558, 3.743, 20.957], [1.738, 4.844, 20.987], [-5.907, 5.946, 20.954], [-4.815, 2.658, 20.951], [0.628, 8.102, 20.976], [-0.465, 0.471, 20.947], [-3.756, 10.275, 20.965], [-2.078, 5.386, 22.709], [-1.034, 2.118, 22.668], [-6.463, 7.545, 22.734], [-5.396, 4.29, 22.662], [0.094, 9.782, 22.694], [1.201, 6.491, 22.762], [-4.316, 11.915, 22.672], [-3.16, 8.647, 22.71], [-4.268, 6.432, 22.711], [-3.206, 3.24, 22.718], [0.084, 4.312, 22.705], [-7.573, 5.397, 22.647], [-2.095, 10.821, 22.66], [-0.984, 7.548, 22.735], [2.278, 8.669, 22.686], [-5.366, 9.738, 22.766]]}}, {"contact_face": "(110)", "contact_strains_percent": [-0.3, -6.0], "area_angstrom2": 95.5, "formula": "Al39Ni102Sb40Si30", "electron_barrier_eV": 1.08, "hole_barrier_eV": 0.49, "interface_energy_J_per_m2": 0.97, "k_mesh": [4, 4, 1], "largest_force_eV_per_angstrom": 0.047, "relaxation_settled": true, "thickest_mixed_layer_angstrom": 1.7, "contact_atoms": 132, "contact_atoms_over_3.6_angstrom_from_the_semiconductors": 80, "structure_from_the_learned_potential": {"lattice_angstrom": [[4.37, 8.74, 0.0], [-8.74, 4.37, 0.0], [0.787, 1.769, 37.295]], "species": ["Ni", "Ni", "Ni", "Ni", "Ni", "Ni", "Ni", "Ni", "Ni", "Ni", "Ni", "Ni", "Si", "Si", "Si", "Si", "Ni", "Si", "Ni", "Ni", "Si", "Ni", "Ni", "Ni", "Ni", "Ni", "Ni", "Ni", "Ni", "Al", "Ni", "Al", "Al", "Al", "Ni", "Ni", "Ni", "Ni", "Sb", "Sb", "Ni", "Sb", "Sb", "Sb", "Al", "Al", "Al", "Al", "Al", "Sb", "Sb", "Sb", "Sb", "Sb", "Al", "Al", "Al", "Al", "Al", "Sb", "Sb", "Sb", "Sb", "Sb", "Al", "Al", "Al", "Al", "Al", "Sb", "Sb", "Sb", "Sb", "Sb", "Al", "Al", "Al", "Al", "Al", "Sb", "Sb", "Sb", "Sb", "Sb", "Al", "Al", "Al", "Al", "Al", "Sb", "Sb", "Sb", "Sb", "Sb", "Al", "Al", "Al", "Al", "Al", "Sb", "Sb", "Sb", "Sb", "Sb", "Al", "Sb", "Sb", "Sb", "Al", "Sb", "Sb", "Al", "Ni", "Al", "Al", "Ni", "Ni", "Ni", "Ni", "Ni", "Ni", "Ni", "Ni", "Ni", "Ni", "Ni", "Ni", "Ni", "Si", "Si", "Ni", "Ni", "Si", "Ni", "Si", "Si", "Ni", "Ni", "Si", "Ni", "Ni", "Ni", "Ni", "Ni", "Ni", "Ni", "Ni", "Ni", "Ni", "Ni", "Ni", "Ni", "Ni", "Ni", "Ni", "Ni", "Ni", "Si", "Si", "Si", "Si", "Si", "Si", "Ni", "Ni", "Ni", "Ni", "Ni", "Ni", "Ni", "Ni", "Ni", "Ni", "Ni", "Ni", "Ni", "Ni", "Ni", "Ni", "Ni", "Ni", "Si", "Si", "Si", "Si", "Si", "Si", "Ni", "Ni", "Ni", "Ni", "Ni", "Ni", "Ni", "Ni", "Ni", "Ni", "Ni", "Ni", "Ni", "Ni", "Ni", "Ni", "Ni", "Ni", "Si", "Si", "Si", "Si", "Si", "Si"], "cartesian_positions_angstrom": [[-3.96, 7.004, -14.704], [-2.844, 9.21, -14.659], [1.739, 4.065, -14.539], [-1.428, 5.689, -14.512], [-4.988, 4.8, -14.602], [-2.517, 3.566, -14.389], [3.923, 8.424, -14.404], [-1.687, 11.343, -14.47], [0.599, 1.892, -14.288], [2.81, 6.28, -14.344], [-0.292, 7.894, -14.326], [0.682, 10.114, -14.301], [-7.014, 4.466, -13.391], [-2.293, 7.488, -13.244], [0.775, 5.984, -13.286], [-4.778, 8.784, -13.399], [-5.894, 6.628, -13.373], [-1.542, 1.696, -13.194], [-0.284, 3.877, -13.206], [-3.719, 10.881, -13.196], [-4.392, 3.23, -12.928], [1.814, 8.256, -13.063], [-3.527, 5.542, -12.806], [-1.378, 9.549, -12.702], [-1.127, 5.853, -12.11], [2.071, 4.375, -12.12], [-2.307, 3.61, -11.926], [-0.165, 0.156, -11.972], [-6.374, 3.015, -11.798], [3.143, 6.722, -11.9], [0.876, 10.157, -11.777], [1.01, 2.282, -11.823], [-0.025, 7.888, -11.472], [-4.92, 6.77, -11.23], [-2.553, 7.513, -11.007], [-4.404, 9.119, -11.046], [-4.431, 4.287, -10.799], [-0.069, 4.132, -10.672], [-1.448, 1.884, -10.309], [-1.983, 9.804, -10.161], [2.117, 8.234, -10.259], [-6.787, 4.704, -9.984], [-2.275, 5.287, -9.901], [2.039, 5.449, -9.782], [0.38, 8.698, -8.703], [-4.329, 8.683, -8.691], [3.926, 8.498, -8.593], [-4.461, 4.331, -8.407], [-0.086, 4.304, -8.306], [-4.332, 2.093, -6.976], [-4.389, 6.587, -6.972], [-4.343, 10.806, -6.95], [-0.014, 2.02, -6.937], [-0.025, 6.619, -6.935], [2.185, 6.555, -5.408], [-2.185, 2.185, -5.408], [-2.185, 6.555, -5.408], [-2.185, 10.925, -5.408], [-6.555, 6.555, -5.408], [2.185, 8.74, -3.863], [-2.185, 4.37, -3.863], [-2.185, 8.74, -3.863], [-6.555, 4.37, -3.863], [2.185, 4.37, -3.863], [-4.37, 8.74, -2.318], [0.0, 0.0, -2.318], [0.0, 4.37, -2.318], [0.0, 8.74, -2.318], [-4.37, 4.37, -2.318], [-4.37, 10.925, -0.772], [0.0, 2.185, -0.772], [0.0, 6.555, -0.772], [-4.37, 2.185, -0.772], [-4.37, 6.555, -0.772], [-2.185, 6.555, 0.772], [-2.185, 10.925, 0.772], [-6.555, 6.555, 0.772], [2.185, 6.555, 0.772], [-2.185, 2.185, 0.772], [-2.185, 8.74, 2.318], [-6.555, 4.37, 2.318], [2.185, 4.37, 2.318], [2.185, 8.74, 2.318], [-2.185, 4.37, 2.318], [0.0, 4.37, 3.863], [0.0, 8.74, 3.863], [-4.37, 4.37, 3.863], [-4.37, 8.74, 3.863], [-4.37, 13.11, 3.863], [0.0, 6.555, 5.408], [-4.37, 2.185, 5.408], [-4.37, 6.555, 5.408], [-4.37, 10.925, 5.408], [0.0, 2.185, 5.408], [-6.545, 6.672, 6.959], [2.222, 6.566, 7.014], [-2.244, 2.105, 7.041], [-2.2, 6.499, 6.922], [-2.182, 10.907, 6.941], [-5.945, 4.407, 8.29], [-2.975, 4.372, 8.403], [-1.999, 8.664, 8.41], [2.05, 4.441, 8.588], [2.472, 8.695, 8.657], [0.1, 8.582, 10.125], [-0.689, 3.41, 10.698], [-4.143, 10.994, 10.799], [-6.58, 5.843, 10.924], [-5.49, 8.483, 11.005], [-2.5, 7.361, 10.999], [-4.881, 2.422, 11.027], [-3.445, 4.797, 11.072], [1.947, 7.635, 11.135], [0.802, 5.603, 11.176], [-1.594, 1.008, 11.359], [-0.357, 7.376, 12.307], [-4.551, 6.666, 12.404], [-1.428, 5.141, 12.444], [-2.62, 3.009, 12.481], [-3.586, 8.977, 12.505], [0.687, 9.488, 12.5], [1.403, 3.688, 12.565], [2.729, 5.834, 12.584], [-5.409, 4.426, 12.588], [0.326, 1.58, 12.63], [-2.394, 11.091, 12.656], [3.795, 8.047, 12.704], [-2.394, 7.055, 13.66], [1.653, 7.709, 13.7], [-1.362, 9.205, 13.714], [0.536, 5.614, 13.777], [-1.709, 1.181, 13.85], [-3.441, 4.842, 13.802], [-4.602, 2.543, 13.803], [-0.642, 3.39, 13.877], [-6.364, 6.253, 13.936], [-5.358, 8.375, 13.956], [-7.422, 4.187, 13.996], [-4.206, 10.65, 14.035], [-0.428, 7.417, 15.044], [-1.518, 5.243, 15.076], [-4.279, 6.591, 15.098], [-3.249, 8.791, 15.102], [-2.642, 3.036, 15.115], [0.682, 9.539, 15.123], [2.489, 5.933, 15.122], [1.344, 3.766, 15.116], [-5.354, 4.397, 15.144], [0.271, 1.591, 15.142], [3.59, 8.131, 15.165], [-2.166, 11.004, 15.167], [-4.201, 10.634, 16.371], [-6.369, 6.267, 16.296], [1.592, 7.728, 16.402], [-0.612, 3.391, 16.407], [-1.32, 9.193, 16.447], [-3.477, 4.846, 16.491], [-5.292, 8.448, 16.339], [-7.46, 4.098, 16.374], [0.499, 5.574, 16.381], [-1.692, 1.196, 16.401], [-2.391, 7.023, 16.438], [-4.583, 2.623, 16.451], [-3.368, 8.842, 17.698], [-5.543, 4.49, 17.725], [2.572, 5.887, 17.651], [0.403, 1.532, 17.638], [-0.397, 7.37, 17.664], [-2.588, 3.006, 17.683], [-4.466, 6.682, 17.701], [-2.255, 11.048, 17.712], [1.482, 3.694, 17.626], [3.664, 8.074, 17.654], [-1.477, 5.193, 17.679], [0.693, 9.558, 17.674], [-5.401, 8.487, 19.047], [-7.572, 4.15, 19.056], [0.562, 5.518, 18.843], [-1.611, 1.168, 18.833], [-2.384, 6.987, 18.954], [-4.555, 2.636, 18.99], [-6.481, 6.314, 19.039], [-4.285, 10.692, 19.014], [-0.522, 3.339, 18.869], [1.656, 7.716, 18.864], [-3.472, 4.812, 18.955], [-1.284, 9.189, 18.933], [-4.434, 6.643, 20.192], [-2.246, 11.034, 20.175], [1.284, 3.794, 20.365], [3.482, 8.179, 20.324], [-1.336, 5.107, 20.222], [0.865, 9.495, 20.201], [-5.535, 4.463, 20.255], [-3.327, 8.848, 20.162], [0.203, 1.615, 20.354], [2.406, 5.984, 20.285], [-2.426, 2.914, 20.229], [-0.269, 7.303, 20.196], [-6.403, 6.283, 21.558], [-4.227, 10.682, 21.487], [-0.689, 3.388, 21.798], [1.532, 7.78, 21.709], [-3.43, 4.782, 21.308], [-1.217, 9.202, 21.287], [-7.508, 4.101, 21.562], [-5.331, 8.447, 21.478], [-1.761, 1.22, 21.778], [0.441, 5.57, 21.698], [-4.499, 2.61, 21.36], [-2.347, 6.972, 21.301]]}, "structure_relaxed_in_r2scan": {"lattice_angstrom": [[4.37, 8.74, 0.0], [-8.74, 4.37, 0.0], [0.786, 1.781, 37.311]], "species": ["Ni", "Ni", "Ni", "Ni", "Ni", "Ni", "Ni", "Ni", "Ni", "Ni", "Ni", "Ni", "Si", "Si", "Si", "Si", "Ni", "Si", "Ni", "Ni", "Si", "Ni", "Ni", "Ni", "Ni", "Ni", "Ni", "Ni", "Ni", "Al", "Ni", "Al", "Al", "Al", "Ni", "Ni", "Ni", "Ni", "Sb", "Sb", "Ni", "Sb", "Sb", "Sb", "Al", "Al", "Al", "Al", "Al", "Sb", "Sb", "Sb", "Sb", "Sb", "Al", "Al", "Al", "Al", "Al", "Sb", "Sb", "Sb", "Sb", "Sb", "Al", "Al", "Al", "Al", "Al", "Sb", "Sb", "Sb", "Sb", "Sb", "Al", "Al", "Al", "Al", "Al", "Sb", "Sb", "Sb", "Sb", "Sb", "Al", "Al", "Al", "Al", "Al", "Sb", "Sb", "Sb", "Sb", "Sb", "Al", "Al", "Al", "Al", "Al", "Sb", "Sb", "Sb", "Sb", "Sb", "Al", "Sb", "Sb", "Sb", "Al", "Sb", "Sb", "Al", "Ni", "Al", "Al", "Ni", "Ni", "Ni", "Ni", "Ni", "Ni", "Ni", "Ni", "Ni", "Ni", "Ni", "Ni", "Ni", "Si", "Si", "Ni", "Ni", "Si", "Ni", "Si", "Si", "Ni", "Ni", "Si", "Ni", "Ni", "Ni", "Ni", "Ni", "Ni", "Ni", "Ni", "Ni", "Ni", "Ni", "Ni", "Ni", "Ni", "Ni", "Ni", "Ni", "Ni", "Si", "Si", "Si", "Si", "Si", "Si", "Ni", "Ni", "Ni", "Ni", "Ni", "Ni", "Ni", "Ni", "Ni", "Ni", "Ni", "Ni", "Ni", "Ni", "Ni", "Ni", "Ni", "Ni", "Si", "Si", "Si", "Si", "Si", "Si", "Ni", "Ni", "Ni", "Ni", "Ni", "Ni", "Ni", "Ni", "Ni", "Ni", "Ni", "Ni", "Ni", "Ni", "Ni", "Ni", "Ni", "Ni", "Si", "Si", "Si", "Si", "Si", "Si"], "cartesian_positions_angstrom": [[-3.965, 7.0, -14.719], [-2.854, 9.205, -14.66], [1.741, 4.053, -14.558], [-1.428, 5.675, -14.519], [-4.982, 4.773, -14.612], [-2.531, 3.561, -14.393], [3.928, 8.415, -14.426], [-1.67, 11.332, -14.471], [0.594, 1.881, -14.311], [2.813, 6.259, -14.35], [-0.292, 7.89, -14.355], [0.654, 10.116, -14.296], [-7.026, 4.433, -13.404], [-2.276, 7.464, -13.276], [0.764, 5.972, -13.311], [-4.789, 8.765, -13.419], [-5.896, 6.595, -13.382], [-1.556, 1.691, -13.214], [-0.272, 3.862, -13.213], [-3.726, 10.884, -13.199], [-4.388, 3.214, -12.901], [1.821, 8.243, -13.107], [-3.535, 5.548, -12.815], [-1.393, 9.522, -12.696], [-1.133, 5.808, -12.126], [2.065, 4.365, -12.147], [-2.3, 3.608, -11.947], [-0.186, 0.127, -11.98], [-6.37, 2.996, -11.792], [3.114, 6.709, -11.918], [0.897, 10.126, -11.778], [0.996, 2.264, -11.842], [-0.021, 7.878, -11.515], [-4.922, 6.784, -11.246], [-2.523, 7.494, -11.054], [-4.406, 9.122, -11.065], [-4.414, 4.329, -10.801], [-0.063, 4.134, -10.657], [-1.449, 1.828, -10.344], [-2.009, 9.761, -10.147], [2.096, 8.167, -10.239], [-6.768, 4.724, -10.005], [-2.259, 5.297, -9.914], [2.055, 5.432, -9.795], [0.373, 8.709, -8.704], [-4.34, 8.733, -8.69], [3.912, 8.518, -8.594], [-4.443, 4.35, -8.409], [-0.082, 4.329, -8.296], [-4.33, 2.1, -6.985], [-4.394, 6.607, -6.983], [-4.34, 10.824, -6.947], [-0.014, 2.028, -6.934], [-0.026, 6.636, -6.933], [2.185, 6.555, -5.408], [-2.185, 2.185, -5.408], [-2.185, 6.555, -5.408], [-2.185, 10.925, -5.408], [-6.555, 6.555, -5.408], [2.185, 8.74, -3.863], [-2.185, 4.37, -3.863], [-2.185, 8.74, -3.863], [-6.555, 4.37, -3.863], [2.185, 4.37, -3.863], [-4.37, 8.74, -2.318], [0.0, 0.0, -2.318], [0.0, 4.37, -2.318], [0.0, 8.74, -2.318], [-4.37, 4.37, -2.318], [-4.37, 10.925, -0.772], [0.0, 2.185, -0.772], [0.0, 6.555, -0.772], [-4.37, 2.185, -0.772], [-4.37, 6.555, -0.772], [-2.185, 6.555, 0.772], [-2.185, 10.925, 0.772], [-6.555, 6.555, 0.772], [2.185, 6.555, 0.772], [-2.185, 2.185, 0.772], [-2.185, 8.74, 2.318], [-6.555, 4.37, 2.318], [2.185, 4.37, 2.318], [2.185, 8.74, 2.318], [-2.185, 4.37, 2.318], [0.0, 4.37, 3.863], [0.0, 8.74, 3.863], [-4.37, 4.37, 3.863], [-4.37, 8.74, 3.863], [-4.37, 13.11, 3.863], [0.0, 6.555, 5.408], [-4.37, 2.185, 5.408], [-4.37, 6.555, 5.408], [-4.37, 10.925, 5.408], [0.0, 2.185, 5.408], [-6.546, 6.664, 6.957], [2.216, 6.578, 7.008], [-2.244, 2.103, 7.046], [-2.198, 6.482, 6.914], [-2.187, 10.895, 6.92], [-5.964, 4.376, 8.275], [-3.05, 4.367, 8.381], [-1.922, 8.649, 8.404], [2.118, 4.438, 8.579], [2.554, 8.696, 8.646], [0.145, 8.591, 10.124], [-0.664, 3.394, 10.755], [-4.175, 10.984, 10.802], [-6.563, 5.849, 10.953], [-5.491, 8.472, 11.004], [-2.488, 7.372, 11.01], [-4.91, 2.415, 11.023], [-3.433, 4.813, 11.068], [1.974, 7.633, 11.115], [0.81, 5.622, 11.174], [-1.607, 1.004, 11.393], [-0.357, 7.379, 12.303], [-4.549, 6.68, 12.399], [-1.417, 5.148, 12.45], [-2.647, 3.024, 12.487], [-3.593, 8.977, 12.515], [0.68, 9.495, 12.52], [1.401, 3.709, 12.575], [2.736, 5.835, 12.588], [-5.388, 4.421, 12.603], [0.335, 1.584, 12.649], [-2.394, 11.108, 12.659], [3.798, 8.048, 12.711], [-2.385, 7.056, 13.657], [1.659, 7.717, 13.694], [-1.363, 9.218, 13.742], [0.538, 5.637, 13.777], [-1.71, 1.19, 13.854], [-3.438, 4.855, 13.816], [-4.606, 2.544, 13.813], [-0.639, 3.38, 13.872], [-6.371, 6.262, 13.946], [-5.368, 8.376, 13.952], [-7.422, 4.206, 13.994], [-4.207, 10.657, 14.048], [-0.434, 7.428, 15.053], [-1.501, 5.24, 15.069], [-4.278, 6.6, 15.091], [-3.254, 8.791, 15.093], [-2.638, 3.042, 15.104], [0.687, 9.542, 15.135], [2.491, 5.934, 15.12], [1.324, 3.776, 15.124], [-5.354, 4.407, 15.141], [0.264, 1.604, 15.164], [3.588, 8.136, 15.166], [-2.176, 11.016, 15.161], [-4.198, 10.635, 16.372], [-6.362, 6.276, 16.302], [1.597, 7.727, 16.407], [-0.622, 3.396, 16.424], [-1.33, 9.209, 16.444], [-3.476, 4.853, 16.477], [-5.302, 8.454, 16.346], [-7.466, 4.106, 16.377], [0.5, 5.582, 16.387], [-1.695, 1.197, 16.406], [-2.391, 7.027, 16.44], [-4.59, 2.624, 16.449], [-3.37, 8.847, 17.693], [-5.546, 4.497, 17.731], [2.58, 5.89, 17.654], [0.416, 1.536, 17.655], [-0.405, 7.386, 17.66], [-2.601, 3.012, 17.683], [-4.461, 6.687, 17.697], [-2.26, 11.06, 17.715], [1.484, 3.695, 17.638], [3.671, 8.073, 17.662], [-1.487, 5.205, 17.677], [0.689, 9.563, 17.68], [-5.399, 8.492, 19.05], [-7.577, 4.152, 19.075], [0.563, 5.529, 18.835], [-1.608, 1.17, 18.837], [-2.381, 6.996, 18.956], [-4.56, 2.641, 18.99], [-6.473, 6.315, 19.052], [-4.283, 10.696, 19.025], [-0.537, 3.35, 18.859], [1.648, 7.725, 18.855], [-3.476, 4.817, 18.949], [-1.287, 9.197, 18.929], [-4.427, 6.646, 20.195], [-2.241, 11.037, 20.183], [1.274, 3.808, 20.364], [3.471, 8.194, 20.345], [-1.323, 5.113, 20.23], [0.868, 9.503, 20.217], [-5.533, 4.468, 20.268], [-3.324, 8.854, 20.167], [0.204, 1.633, 20.347], [2.399, 5.998, 20.284], [-2.424, 2.916, 20.23], [-0.264, 7.304, 20.205], [-6.396, 6.291, 21.567], [-4.228, 10.687, 21.489], [-0.704, 3.392, 21.814], [1.528, 7.784, 21.72], [-3.423, 4.781, 21.308], [-1.222, 9.202, 21.296], [-7.512, 4.106, 21.55], [-5.332, 8.446, 21.461], [-1.757, 1.226, 21.775], [0.438, 5.571, 21.704], [-4.506, 2.615, 21.349], [-2.352, 6.974, 21.294]]}}], "notes_on_the_results": {"notes": ["in 1 of its 2 cells the two crystals have mixed, so the interface isn't abrupt: the barrier there is that of the mixed layer found, and not of the contact's own crystal and face, and the interface energy includes the heat of that reaction, as far as this thin cell and short search let it go", "the search could add or remove atoms at the chemical potentials given, as if from a reservoir, and the interface energy includes what that gained; had the two crystals been their only source, with pure elements left over, the same cells would give 1.40 J/m², or less if those elements reacted in turn"]}, "run_times": ["structure search with the learned potential PET-MAD, 3 runs (211 to 225 atoms): 1,109 to 1,491 s each on 16 vCPUs (AMD EPYC, Intel Xeon).", "r²SCAN relaxation in our DFT code, 2 runs (211 to 218 atoms): 344 to 371 s each on 16 vCPUs (AMD EPYC).", "r²SCAN single point in our DFT code (218 atoms): 1,715 s on 60 vCPUs (AMD EPYC).", "r²SCAN single point in our DFT code (211 atoms): 420 s on 60 vCPUs (AMD EPYC)."]}